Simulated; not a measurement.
{"formula": "CoP3", "space_group": "Im-3", "property": "electric field gradients and quadrupole couplings", "method": {"name": "r²SCAN", "program": "dft", "known_error": "In our tests on 74 crystals, 83 quadrupole couplings of various elements lay typically 10% from the measured ones, and within 25% four times in five, though small ones can be far off."}, "notes": ["The gradients are for atoms at rest. Vzz is the tensor's principal value of largest size. A coupling is the size of eQVzz/h, for the isotope's tabulated quadrupole moment Q (Stone, IAEA, INDC(NDS)-0833, 2021)."], "caution": "Some of these results are doubtful; see the notes after them.", "structure": {"cell": {"a": 7.69}, "sites": [["Co", "8c", 0.25, 0.25, 0.25], ["P", "24g", 0, 0.1455, 0.3479]], "relaxed_in": "r²SCAN", "starting_structure": "a measured one from the Crystallography Open Database"}, "values": {"sites": {"Co": {"Vzz_1e21_V_per_m2": -3.45, "asymmetry": 0.0, "Vzz_axis": "along ⟨111⟩", "isotope": "59Co", "quadrupole_coupling_size_MHz": 35.1, "highest_NQR_line_MHz": 7.52}, "P": {"Vzz_1e21_V_per_m2": -5.71, "asymmetry": 0.73}}}, "ground_state": {"method": "r²SCAN", "program": "dft", "energy_above_hull_meV_per_atom": 0, "magnetic_order": "none"}, "notes_on_the_results": {"notes": ["By Löwdin's projections, Co's d orbitals hold 7.94 electrons, and dxy + dx²−y² − (dxz + dyz)/2 − dz² is −0.13, with z along the axis of Vzz. These counts move charge from anions to cations, so they compare only between sites with like neighbours, and to about 0.03 electron. A positive imbalance makes Vzz more positive, but uneven p orbitals, which aren't counted, often outweigh it.", "At P, a coarser mesh of k-points may change the gradient by up to a quarter, or by 0.04 × 10²¹ V/m² where it is small.", "The remaining notes are on the crystal's structure and ground state.", "The ground state's bands, in r²SCAN, touch or overlap only slightly, and that functional can close a real gap."]}, "run_times": {"this_property": ["r²SCAN single point with electric field gradients (16 atoms, 864 k-points): 9 s on 16 vCPUs (AMD EPYC).", "r²SCAN single point with electric field gradients (16 atoms, 8×8×8 k-mesh): 6 s on 4 vCPUs (AMD EPYC).", "r²SCAN single point (16 atoms, 8×8×8 k-mesh): 12 s on 4 vCPUs (AMD EPYC).", "Together these used 3.6 vCPU-minutes."]}}